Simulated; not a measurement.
{"formula": "C12H12O3SeW", "space_group": "P-1", "property": "effective masses", "method": {"name": "r²SCAN+rVV10 without spin–orbit coupling or phonons, as the bare bands' conductivity masses, averaged over each edge's carriers at 300 K", "program": "The DFT code and BoltzTraP2 26.3.1"}, "notes": ["A carrier's mass is the harmonic mean over directions.", "The distance to the next band is the least at one k-point, among the states within 0.1 eV of the edge.", "A density-of-states mass gives the effective density of states at 300 K, and can lie under the conductivity mass where a band isn't parabolic.", "Values are capped at 50 mₑ. A heavier mass is only rough, and the interpolation's noise can make it far too light.", "Coordinates of k are in the reciprocal axes of the conventional cell.", "The remaining notes are on the crystal's structure and ground state.", "In a crystal of molecules, the gap in r²SCAN+rVV10 was typically 35 to 45% narrower than by G₀W₀ in our tests."], "caution": "Some of these results are doubtful; see the notes after them.", "values": {"electron_mass_mₑ": 10, "electron_masses_by_direction_mₑ": {"at 12° from the normal to the bc plane": 7.0, "at 9° from b": 8.1, "at 11° from the normal to the ab plane": 36}, "electron_density_of_states_mass_mₑ": 8.4, "effective_density_of_conduction_states_at_300_K_per_cm3": 6.1e+20, "conduction_bottom_at": "near k = (−0.46, 0.06, 0.06)", "distance_to_the_next_conduction_band_eV": 0.01, "hole_mass_mₑ": "over 50", "hole_masses_by_direction_mₑ": {"at 8° from [01−1]": 45, "at 24° from [111]": "over 50", "at 16° from [1−10]": "over 50"}, "hole_density_of_states_mass_mₑ": 20, "effective_density_of_valence_states_at_300_K_per_cm3": 2.3e+21, "valence_top_at": "Γ", "distance_to_the_next_valence_band_eV": 0.0}, "structure": {"cell": {"a": 7.589, "b": 7.6, "c": 12.071, "alpha": 96.86, "beta": 105.52, "gamma": 108.98}, "sites": [["W", "2i", 0.1205, 0.1297, 0.2712], ["H", "2i", -0.0056, 0.6613, 0.9238], ["H", "2i", 0.0969, 0.4201, 0.454], ["H", "2i", 0.1586, 0.3939, 0.7094], ["H", "2i", 0.2444, 0.879, 0.6597], ["H", "2i", 0.2521, 0.5531, 0.291], ["H", "2i", 0.2957, 0.9298, 0.8919], ["H", "2i", 0.2746, 0.2185, 0.5903], ["H", "2i", 0.3133, 0.5173, 0.8553], ["H", "2i", 0.3231, 0.7202, 0.134], ["H", "2i", 0.3548, 0.5134, 0.0717], ["H", "2i", 0.512, 0.2628, 0.9484], ["H", "2i", 0.503, 0.1744, 0.6538], ["C", "2i", 0.0139, 0.6797, 0.8399], ["C", "2i", 0.034, 0.3623, 0.36], ["C", "2i", 0.1163, 0.4333, 0.2734], ["C", "2i", 0.1461, 0.795, 0.7], ["C", "2i", 0.1308, 0.9497, 0.3762], ["C", "2i", 0.1745, 0.8198, 0.823], ["C", "2i", 0.2499, 0.38, 0.7917], ["C", "2i", 0.2824, 0.0998, 0.1721], ["C", "2i", 0.3931, 0.2558, 0.382], ["C", "2i", 0.3941, 0.2305, 0.6678], ["C", "2i", 0.4044, 0.3095, 0.7755], ["C", "2i", 0.4309, 0.6656, 0.1153], ["O", "2i", 0.1347, 0.8475, 0.4397], ["O", "2i", 0.3779, 0.0906, 0.113], ["O", "2i", 0.4461, 0.6731, 0.5553], ["Se", "2i", 0.0744, 0.2174, 0.8675]], "relaxed_in": "r²SCAN+rVV10", "starting_structure": "a measured one from the Crystallography Open Database"}, "ground_state": {"method": "r²SCAN+rVV10", "program": "dft", "energy_above_hull_meV_per_atom": 274, "magnetic_order": "none"}, "notes_on_the_results": {"notes": ["Holes, whose edge lies at Γ: 44.8 mₑ at 8° from [01−1], 57 at 24° from [111] and 91 at 16° from [1−10], with a harmonic mean of 59. Their density-of-states mass, with all bands and valleys, is 20.1 mₑ. At the edge's own wavevector, the next band lies 0.04 eV lower. Among the states within 0.1 eV of the edge, that vertical distance falls to zero.", "HSE06 puts the valence top near k = (−0.17, 0.16, 0.36), so the holes' masses may differ from these."], "on_the_method": {"known_error": "We have no test on crystals of molecules or on bands as narrow as its electrons' and holes', whose masses depend strongly on the functional, and whose real carriers often hop as small polarons."}}, "run_times": {"this_property": ["r²SCAN+rVV10 single point with band energies, 6 runs (58 atoms, 18 k-points): from 15 s (bands at 2 k-points) to 2.2 min (bands at 320 k-points) on 16 vCPUs (Intel Xeon), summing to 5.7 min.", "BoltzTraP2, band interpolation and Boltzmann transport (58 atoms, 4 bands, 174 irreducible k-points): 4 s on 4 vCPUs (AMD EPYC).", "Together these used 91 vCPU-minutes."]}}